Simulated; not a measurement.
{"formula": "LaSi", "space_group": "Pnma", "property": "relaxed structure and ground state", "method": {"name": "PBE0", "program": "dft", "in_general": "The crystal is relaxed with density functional theory in a plane-wave PAW code, using PBE0, a hybrid functional with a quarter of exact exchange, with spin. DFT starts from a learned potential's guess (PET-MAD or PET-OMat) where that lies near the starting structure, and from the starting structure too where the guess goes far. A few collinear magnetic orders are tried wherever a moment survives, and the relaxation keeps the starting symmetry unless such an order lowers it. All this is at 0 K, for perfectly ordered crystals, without zero-point energy, spin–orbit coupling, a Hubbard U or long-range dispersion forces. Here r²SCAN relaxes each crystal first and searches its magnetic orders. PBE0 then relaxes it again on a coarser k-mesh, and its energy is corrected to the usual mesh by the change that r²SCAN shows between the two. In HSE06, where we tested it, that leaves an error of about 2 meV per atom in an insulator, and up to 20 in a metal. Where both functionals give a crystal no moments and a gap of over 0.15 eV, and r²SCAN shows that the coarser mesh displaces its structure, that is corrected in the same way."}, "notes": ["PBE0 began from r²SCAN's result, and ran on a coarser k-mesh. Its energy is corrected to the usual mesh by the change that r²SCAN shows between the two, which in a metal leaves it uncertain by 5 to 20 meV per atom."], "values": {"volume_Å3_per_atom": 25.57, "density_g_per_cm3": 5.42, "formation_energy_eV_per_atom": -0.842, "band_gap_eV": 0.0, "magnetic_order": "none"}, "structure": {"cell": {"a": 8.439, "b": 4, "c": 6.061}, "sites": [["La", "4c", 0.1795, 0.25, 0.1137], ["Si", "4c", 0.0326, 0.25, 0.6166]], "relaxed_in": "PBE0", "starting_structure": "a measured one from the Crystallography Open Database", "before_relaxation": {"space_group": "Pnma", "cell": {"a": 8.38, "b": 3.99, "c": 6.02}, "sites": [["La", "4c", 0.1801, 0.25, 0.1136], ["Si", "4c", 0.0303, 0.25, 0.6087]]}}, "measured": ["Measured at an unlisted temperature: a = 8.380 Å, b = 3.990 Å and c = 6.020 Å (Raman and Steinfink, Acta Crystallographica 22, 688, 1967; COD 2310388). The relaxed volume is 1.6% larger. In the measured cell, the relaxed fractional coordinates put every atom within 0.06 Å of its measured place."], "notes_on_the_results": {"notes": ["Relaxed LaSi: space group Pnma, 8 atoms in the primitive cell, 25.57 Å³ per atom, 5.42 g/cm³", "Neighbours: La has 7 Si at 3.14 to 3.29 Å and 8 La (4 at 3.82, 2 at 3.88 and 2 at 4.00 Å). Si has 2 Si at 2.51 Å (106° apart) and 7 La at 3.14 to 3.29 Å.", "Formation energy: −0.842 eV per atom, from double hcp La (space group P6_3/mmc) and Si (space group Fd-3m).", "Magnetism: no moments. r²SCAN gives moments, which didn't survive in PBE0. Weak ones can be lost as a run starts, so that isn't certain.", "r²SCAN had relaxed the crystal to 25.90 Å³ per atom.", "Band gap (PBE0): none, so it is a metal."]}, "run_times": {"this_calculation": ["r²SCAN single point, 21 runs: from 6 s (8 atoms, 144 k-points, light settings) to 83 s (16 atoms, 96 k-points, spin-polarised, light settings) on 4 vCPUs, summing to 11 min.", "r²SCAN relaxation, 2 runs (8 atoms, 200 k-points, 5 steps): 11 s and 38 s (spin-polarised) on 4 vCPUs.", "r²SCAN single point (16 atoms, 96 k-points, spin-polarised, light settings): 10 min on 4 vCPUs (Intel Xeon Platinum 8488C).", "PBE0 single point, 3 runs (8 atoms, 72 k-points): from 2.3 min to 4.1 min (spin-polarised) on 16 vCPUs (Intel Xeon), summing to 9.2 min.", "PBE0 relaxation (8 atoms, 72 k-points, 5 steps): 3.2 min on 16 vCPUs (Intel Xeon).", "Together these used 4.8 vCPU-hours."]}}